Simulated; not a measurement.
{"formula": "CoGeTeO6", "space_group": "P-31c", "property": "dielectric response", "method": {"name": "r²SCAN+U (U = 2.3 eV on Co) finite displacements for the vibrations and the Born charges, by forces and Berry phases, and HSE06 perturbation theory for the electronic permittivity, at 0 K, in its magnetic order", "program": "dft", "known_error": "In our tests of this method on magnetic insulators in which HSE06 gave a value, most of them with a U, the electronic permittivity was typically 5% from the measured one (12 crystals, whose mean errors reached 10%), and the static one typically 7% (15, many measured at room temperature, whose mean errors reached 21%)."}, "notes": ["Perturbation theory here doesn't take r²SCAN with spin, so the electronic permittivity is HSE06's, on the same structure.", "The indices and the reflectance, at normal incidence, hold well below the gap and above the vibrations, and the polarisability is by Clausius and Mossotti's relation. A single permittivity is a mean over directions, and the single index and the reflectance follow from the mean electronic permittivity. The principal indices are listed lowest first, and the birefringence is their spread.", "Tensors have x along a and y in the plane of a and b, and a Born tensor is that of the atom at its site's listed position, with a row for each direction of the field.", "The listed frequencies are harmonic, at Γ and transverse, with each degenerate set given once. Stability away from Γ wasn't calculated.", "The values leave out spin–orbit coupling.", "The remaining notes are on the crystal's structure and ground state.", "In our tests on oxides, the gap in r²SCAN with a U missed measured ones by 0.5 eV on average, and was about as often too wide as too narrow.", "r²SCAN+U can choose the wrong magnetic order, or give one to a crystal that really has none."], "values": {"static_permittivity": 10.2, "electronic_permittivity": 3.81, "ionic_permittivity": 6.37, "refractive_index": 1.95, "principal_refractive_indices": [1.854, 1.998, 1.998], "birefringence": 0.144, "reflectance_below_the_gap": 0.104, "electronic_polarisability_Å3_per_formula_unit": 11.2, "static_permittivity_tensor": [[10.5, 0, 0], [0, 10.5, 0], [0, 0, 9.58]], "electronic_permittivity_tensor": [[3.99, 0, 0], [0, 3.99, 0], [0, 0, 3.44]], "born_charges_e": [{"site": "Co", "mean": 2.52, "tensor": [[2.37, -0.15, 0], [0.15, 2.37, 0], [0, 0, 2.84]]}, {"site": "Ge", "mean": 3.87, "tensor": [[4.44, 0, 0], [0, 4.44, 0], [0, 0, 2.72]]}, {"site": "Te", "mean": 4.92, "tensor": [[5.43, 0, 0], [0, 5.43, 0], [0, 0, 3.91]]}, {"site": "O", "mean": -1.89, "tensor": [[-2.2, -0.24, 0.22], [-0.18, -1.88, -0.39], [0.32, -0.45, -1.58]]}], "infrared_active_frequencies_cm-1": [167, 168, 169, 195, 253, 316, 344, 363, 487, 546, 552, 619, 648, 709], "permittivity_that_each_adds": [1.25, 0.21, 0.01, 0.58, 0.01, 0.0, 2.05, 0.01, 0.37, 1.25, 0.43, 0.0, 0.15, 0.05], "other_optical_frequencies_cm-1": [82, 142, 158, 209, 299, 349, 363, 373, 388, 419, 476, 560, 581, 599, 652, 660, 694, 699, 703, 741], "highest_polar_longitudinal_frequency_cm-1": 752}, "structure": {"cell": {"a": 4.988, "c": 9.003}, "sites": [["Co", "2b", 0, 0, 0], ["Ge", "2c", "1/3", "2/3", 0.25], ["Te", "2d", "2/3", "1/3", 0.25], ["O", "12i", 0.0049, 0.3599, 0.1346]], "relaxed_in": "r²SCAN+U (U = 2.3 eV on Co)", "starting_structure": "a calculated one from the Alexandria database"}, "ground_state": {"method": "r²SCAN+U", "program": "dft", "energy_above_hull_meV_per_atom": 16, "magnetic_order": "antiferromagnetic"}, "notes_on_the_results": {"notes": ["Of the 6.37 that the ions add to the mean permittivity, 2.05 comes from the vibration at 344 cm⁻¹ (kinetic energy 78% O and 20% Ge), 1.25 from that at 167 cm⁻¹ (70% Co, 16% Te and 12% O) and 1.25 from that at 546 cm⁻¹ (89% O). The polar vibrations' mean frequency, weighted by what each adds and taken over inverse squares, is 262 cm⁻¹.", "The lowest optical vibration's kinetic energy is 44% Te, 29% O and 26% Ge, and the highest one's 78% O and 14% Te.", "The structure's symmetry forbids piezoelectricity.", "For comparison, the crystal was relaxed again and calculated wholly in PBEsol, with a U of 3.32 eV on Co. Its volume there is 0.1% smaller. Its gap on the k-mesh is then 1.98 eV. That gives a mean electronic permittivity of 4.56 and a static one of 11.5, with the lowest vibration at 80 cm⁻¹. That relaxation, and any run in PBEsol with phonons or Berry phases, count in this record's times, but not in its values."]}, "run_times": {"this_property": ["r²SCAN+U finite-difference Γ-point phonons with their ground state (18 atoms, 75 k-points, spin-polarised): 5.5 min on 16 vCPUs (Intel Xeon).", "r²SCAN+U single point with Berry-phase polarisation, 10 runs (18 atoms, 144 k-points, spin-polarised): 14 to 68 s each on 16 vCPUs, summing to 5.2 min.", "HSE06 single point (18 atoms, 32 k-points, spin-polarised): 74 s on 16 vCPUs (Intel Xeon).", "HSE06 DFPT permittivity and Born charges with their ground state (18 atoms, 32 k-points, further k-points of its own for the field's response, spin-polarised): 3.1 min on 32 vCPUs (Intel Xeon).", "PBEsol+U single point, 4 runs (18 atoms, spin-polarised): from 7 s (48 k-points, light settings) to 11 s (75 k-points) on 4 vCPUs (AMD EPYC), summing to 35 s.", "PBEsol+U single point (18 atoms, 320 k-points, spin-polarised): 14 s on 16 vCPUs (AMD EPYC).", "PBEsol+U search for the lowest filling of the orbitals, 2 runs (18 atoms, 18 k-points, spin-polarised, light settings): 5 to 18 s each on 4 vCPUs (AMD EPYC).", "PBEsol+U relaxation (18 atoms, 75 k-points, spin-polarised, 6 steps): 11 s on 16 vCPUs (AMD EPYC).", "PBEsol+U single point with band energies, 2 runs (18 atoms, 320 k-points, spin-polarised): 13 s (bands at 10 k-points) and 17 s (bands at 70 k-points) on 16 vCPUs (AMD EPYC).", "PBEsol+U DFPT Γ-point phonons, permittivity and Born charges with their ground state (18 atoms, 75 k-points, further k-points of its own for the field's response, spin-polarised): 59 s on 16 vCPUs (AMD EPYC).", "Together these used 5.4 vCPU-hours."]}}